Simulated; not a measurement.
{"formula": "Hf0.9Ti0.1S3", "space_group": "P2_1/m", "property": "random alloy", "of": {"alloy": "Hf1-xTixS3", "x": 0.1}, "method": {"name": "r²SCAN+rVV10 on a special quasirandom cell of 120 atoms, at 0 K and without the entropy of mixing; the gap is HSE06's without spin–orbit coupling, self-consistent on one k-point, plus what a dense mesh adds in the end members, and with degenerate band edges averaged", "program": "The DFT code, and icet 4.0 for the arrangement", "known_error": "In our tests on 150 semiconductors to which it gave 1 to 4 eV, HSE06 missed the measured gap by 0.3 eV on average, and was up to about 1 eV too narrow in ionic ones."}, "notes": ["In our tests two codes' mixing energies differed by up to 1.3 meV per atom, which here would be 0.06 eV in the interaction parameter.", "The cell holds only 3 Ti atoms, so it is a rough stand-in for a random alloy, above all for the bowing.", "The distances are means over each shared site's 8 nearest atoms.", "The formation energy is relative to hcp Hf, ω-Ti (lower in r²SCAN+rVV10 than its usual form) and orthorhombic S₈.", "Coordinates of k are in the reciprocal axes of the conventional cell."], "caution": "Some of these results are doubtful; see the notes after them.", "structure": {"cell": {"a": 5.095, "b": 3.577, "c": 8.977, "beta": 97.44}, "sites": [[{"Hf": 0.9, "Ti": 0.1}, "2e", 0.215, 0.25, 0.3457], ["S", "2e", 0.03, 0.25, 0.8268], ["S", "2e", 0.6234, 0.25, 0.8294], ["S", "2e", 0.7377, 0.25, 0.447]], "relaxed_in": "r²SCAN+rVV10", "starting_structure": "one between the relaxed HfS3 and TiS3, both begun in the structure of HfS3, which is a calculated one from the Materials Project"}, "values": {"band_gap_eV": 1.87, "band_gap_with_spin_orbit_eV": 1.87, "gap_type": null, "valence_top_at": "near k = (0.2, 0, −0.05)", "conduction_bottom_at": "zone-boundary point k = (0, 0, 0.5)", "least_direct_gap_eV": 1.91, "gaps_to_the_conduction_edge_at_other_points_eV": {"Γ": 1.91, "zone-boundary point k = (0.5, 0, 0)": 2.25, "zone-boundary point k = (0.5, 0, −0.5)": 2.3}, "bowing_at_this_x_eV": 0.37, "end_members_gaps_in_this_structure_eV": {"HfS3": 1.97, "TiS3": 1.08}, "mixing_energy_meV_per_atom": 2.2, "interaction_parameter_eV_per_shared_site": 0.097, "formation_energy_eV_per_atom": -1.368, "density_g_per_cm3": 5.36, "volume_Å3_per_atom": 20.28, "volume_above_vegards_law_percent": 0.1, "mean_nearest_neighbour_distances_Å": {"Hf–S": 2.62, "Ti–S": 2.54}}, "ground_state": {"method": "r²SCAN+rVV10", "program": "dft", "energy_above_hull_meV_per_atom": 2}, "notes_on_the_results": {"notes": ["The direct and indirect gaps are too close to tell which is the smaller.", "The bowing is of the gap from near k = (0.2, 0, −0.05) to zone-boundary point k = (0, 0, 0.5), which is 1.97 eV in HfS3 and 1.29 in TiS3.", "The structure is the supercell's average, in HfS3's symmetry, and the atoms lie up to 0.12 Å from its sites. A learned potential took the relaxation's first steps, and DFT finished it."]}, "run_times": {"this_property": ["r²SCAN+rVV10 single point, 2 runs (8 atoms): 5 s (40 k-points) and 16 s (60 k-points, spin-polarised) on 4 vCPUs.", "r²SCAN+rVV10 relaxation, 2 runs (8 atoms): 10 s (60 k-points, 7 steps) and 31 s (252 k-points, 4 steps) on 4 vCPUs (Intel Xeon).", "r²SCAN+rVV10 single point with band energies (8 atoms, 60 k-points, bands at 126 k-points): 14 s on 16 vCPUs (Intel Xeon).", "r²SCAN+rVV10 single point with band energies, 2 runs (8 atoms, 60 k-points): 8 s (bands at 32 k-points) and 17 s (bands at 11 k-points) on 4 vCPUs.", "r²SCAN+rVV10+SOC single point with band energies (8 atoms, 40 k-points, bands at 12 k-points): 23 s on 4 vCPUs (Intel Xeon Platinum 8488C).", "The learned potential PET-MAD, first guess at the structure, which DFT may not use (8 atoms): 10 s on 4 vCPUs (AMD EPYC).", "r²SCAN+rVV10 single point, 6 runs (8 atoms): from 4 s (80 k-points, light settings) to 7 s (80 k-points, spin-polarised, light settings) on 4 vCPUs (AMD EPYC), summing to 36 s.", "r²SCAN+rVV10 relaxation, 3 runs: from 10 s (8 atoms, 288 k-points, 3 steps) to 97 s (120 atoms, 2×2×2 k-mesh, 6 steps) on 16 vCPUs, summing to 2.0 min.", "r²SCAN+rVV10 single point with band energies, 2 runs: 3 s (8 atoms, 150 k-points, bands at 244 k-points) and 30 s (120 atoms, 1 k-point, bands at 5 k-points) on 16 vCPUs (AMD EPYC).", "r²SCAN+rVV10 single point with band energies, 4 runs (8 atoms): from 3 s (15 k-points, bands at 5 k-points) to 6 s (150 k-points, bands at 22 k-points) on 4 vCPUs (AMD EPYC), summing to 17 s.", "The learned potential PET-MAD, relaxations of the shaken end members, with the choice of their supercell (120 atoms): 51 s on 4 vCPUs (AMD EPYC).", "HSE06 single point with band energies, 4 runs (8 atoms, bands at 5 k-points): from 8 s (120 k-points) to 30 s (15 k-points) on 16 vCPUs, summing to 78 s.", "icet and the learned potential PET-MAD, search for a special quasirandom structure, and its relaxation to start DFT from (120 atoms): 38 s on 4 vCPUs (Intel Xeon).", "r²SCAN+rVV10+SOC single point with band energies, 2 runs (8 atoms, 15 k-points, bands at 5 k-points): 6 to 7 s each on 4 vCPUs (AMD EPYC).", "HSE06 single point with unfolded bands (120 atoms, 1 k-point, bands at 5 k-points): 57 min on 32 vCPUs (AMD EPYC).", "Together these used 32 vCPU-hours.", "Of these, the runs added for a random alloy's supercell (methods run: r²SCAN+rVV10, a learned potential, HSE06, r²SCAN+rVV10+SOC) used 32 vCPU-hours.", "A calculation may also rest on runs that weren't added for it.", "Its runs, timed or not, include those on its pure end members."]}}